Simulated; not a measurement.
{"formula": "CeYbPo3", "space_group": "Cmcm", "property": "orbital make-up of the electronic states", "method": {"name": "r²SCAN+rVV10, with Löwdin's projections of the states", "program": "our DFT code", "known_error": "In our tests on 61 crystals, our DFT code and VASP agreed within 0.05 eV on a centre and 1 point on a share nine times in ten, but another choice of orbitals often changes a share by 10 to 60% of itself, and typically moves a centre by 0.1 eV, or by 0.3 for an early metal's d and 0.7 for a metal's p."}, "notes": ["Our DFT code projects the states on free atoms' orbitals, made orthogonal by Löwdin's method, and our own script averages over energy, so counts and shares are approximate.", "A shell's centre is the mean energy of the middle 80% of its filled states, over all its element's atoms, and its marks are the means around their 10% and 90% points. Its count includes its share of the bonds, so a formally empty shell has one too.", "Energies are from the Fermi level, and states are counted down to −12 eV, or −17 for Ce 5d, Yb 5d and Po 6p. A shell may have gaps between its marks, so its centre is a mean and needn't be a level. Weight in a distant band can pull a mark far out, and the centre too.", "Densities of states are of both spins, and are converged to about 5%, except beside narrow peaks and in dips. Those at the Fermi level are averaged over about 0.1 eV, so beside a steep edge they take in its tail.", "The rest of the states lies in shells that aren't named, such as most elements' outer s, or in no orbital, as between the atoms. Most metals' empty p shells aren't projected on, so their neighbours' counts and shares take in part of that weight.", "The d shells of Ce and Yb are wide enough to take in part of the neighbours' states, so their weight in the filled states and at the Fermi level can be too high.", "The remaining notes are on the crystal's structure and ground state.", "Nearly all the compounds of Po from which the hull is built are copies of like elements' compounds, so a missing competing phase is likelier than usual.", "r²SCAN leaves the 4f electron of trivalent Ce at the Fermi level, which can make an insulator a metal. A partly filled 4f shell has several states in r²SCAN, and a calculation can end in one that is up to 0.1 eV per atom above the lowest. r²SCAN binds trivalent Yb too weakly, by about 0.6 eV for each Yb atom beyond its usual error, and divalent YbCl₂ by 0.4, in our tests against measurement. It also puts Yb's filled 4f levels too high, which narrows the gap of a compound of divalent Yb or closes it.", "r²SCAN+rVV10 can give a metal moments that are too large, or that the real one lacks, and can choose the wrong order."], "caution": "The crystal's structure or ground state is in some doubt; see the notes after the results.", "structure": {"cell": {"a": 4.408, "b": 14.545, "c": 10.986}, "sites": [["Ce", "4c", 0, 0.249, 0.25], ["Yb", "4a", 0, 0, 0], ["Po", "4c", 0, 0.911, 0.25], ["Po", "8f", 0, 0.3523, 0.5651]], "relaxed_in": "r²SCAN+rVV10", "starting_structure": "a guess, made by putting other elements into another crystal's structure, with its cell estimated from like compounds, by learned potentials and a fit to DFT's volumes"}, "values": {"filled_shells": {"Ce 5d": {"electrons_per_atom": 1.9, "centre_eV": -2.07, "lower_mark_eV": -8.1, "upper_mark_eV": -0.7}, "Ce 4f": {"electrons_per_atom": 1.2, "centre_eV": -0.28, "lower_mark_eV": -1.2, "upper_mark_eV": -0.1}, "Yb 5d": {"electrons_per_atom": 1.8, "centre_eV": -3.74, "lower_mark_eV": -12.3, "upper_mark_eV": -0.8}, "Yb 4f": {"electrons_per_atom": 13.5, "centre_eV": -0.86, "lower_mark_eV": -1.4, "upper_mark_eV": -0.4}, "Po 6p": {"electrons_per_atom": 4.4, "centre_eV": -1.93, "lower_mark_eV": -3.4, "upper_mark_eV": -0.6}}, "states_at_the_fermi_level_per_eV_per_atom": 1.19, "mean_states_per_eV_per_atom_in_ranges_from_the_fermi_level": {"−1.5 to 0 eV": 2.61, "−0.3 to 0 eV": 1.32, "0 to 0.3 eV": 0.59, "0 to 1.5 eV": 0.73}, "shares_at_the_fermi_level_percent": {"Yb 4f": 45, "Ce 4f": 32, "Po 6p": 18, "Yb 5d": 2, "Ce 5d": 2, "the rest": 1}, "states_at_the_fermi_level_per_eV_per_atom_of_its_element": {"Ce 5d": 0.096, "Ce 4f": 1.92, "Yb 5d": 0.11, "Yb 4f": 2.7, "Po 6p": 0.35}}, "ground_state": {"method": "r²SCAN+rVV10", "program": "our DFT code", "energy_above_hull_meV_per_atom": 63, "magnetic_order": "antiferromagnetic"}, "notes_on_the_results": {"notes": ["Within 1.5 eV of the Fermi level the density of states, per eV and atom and averaged over about 0.1 eV, is highest (6.24) at −0.95 eV. It stays above half of that from −1.13 to −0.78 eV. Within 1.5 eV of the Fermi level it is lowest (0.028) at +1.10 eV.", "These states are calculated without spin–orbit coupling, which would split Ce 4f, Po 6p and Yb 4f.", "The remaining notes are on the crystal's structure and ground state.", "Three compounds that might be among its lowest competing phases, CeYb₂Po₄ (structure by analogy, space group I-42d, with 14 atoms in its primitive cell), CeYb₃Po₆ (structure by analogy, space group P2_1/m, with 20 atoms in its primitive cell) and Ce₁₀Po₁₉ (structure by analogy, space group P4_2/n, with 58 atoms in its primitive cell), went uncalculated, so the energy above the hull may be too low.", "In its magnetic order, a distortion shifts atoms by up to 0.01 Å, which is averaged out in the structure that is given."]}, "run_times": {"this_property": ["Our DFT code, r²SCAN+rVV10 single point with density of states, with its SCF unconverged (20 atoms, 100 k-points, 432-point k-mesh for the density of states, spin-polarised): 11 min on 16 vCPUs (AMD EPYC).", "Our DFT code, r²SCAN+rVV10 single point with density of states (20 atoms, 100 k-points, 432-point k-mesh for the density of states, spin-polarised): 48 min on 32 vCPUs (Intel Xeon).", "Together these used 28 vCPU-hours."]}}